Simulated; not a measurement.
{"title": "Diffusion of Sc through Mo₃Al, by Mo vacancies", "series": ["Guests in Mo₃Al, on the Mo site", "Sc in intermetallic compounds, on a host atom's site"], "method": "Plane-wave PAW DFT in our DFT code, in a neutral periodic cell of the ideal crystal, of fixed size, at 0 K, with no zero-point energy or spin–orbit coupling. The learned potential PET-MAD-S 1.6 proposed starting structures, and gives none of the values. r²SCAN relaxed them with quicker settings: a 2×2×2 k-mesh, a smearing of 0.2 eV, coarser grids, larger cores for a host's late metals, and plane waves that fade out around 390 eV. r²SCAN's energies are single points at those structures, on a 5×5×5 mesh (interpolated from a coarser one) with that cutoff at 450 eV and a search for lower electronic and magnetic states, and are extrapolated from a smearing of 0.1 eV to none. PBEsol, RPBE and optB86b-vdW gave single points on the coarse mesh, with spin only where r²SCAN has moments and with those structures stretched to each one's own lattice, and take r²SCAN's correction for the mesh.", "search": "The potential found 9 forms and tried 67 paths between them. r²SCAN then made 11 relaxations, screened the saddles that could matter by single points, and made 9 climbing-image elastic bands, from bent starts. No saddle's vibrations were calculated. The search allows one vacancy, within 4.7 Å of the guest, and at most one host atom on a wrong site, so it leaves out clusters of vacancies. This is diffusion through the perfect lattice, while in a real film grain boundaries are often much faster.", "definitions": "The migration barrier is the highest saddle of the lowest path found on which the guest can travel without end, over the defect's lowest form. The pair has to travel as a whole, so the vacancy must also get round the guest, or leave it and come back. A binding energy is positive where the two attract. The activation energies are the highest saddle over the lone guest on its site, with and without the cost of making the vacancy, and hold at low temperature while few guests are paired. But where a vacancy costs less than the binding energy, most guests on these sites are paired in equilibrium, so the one with equilibrium vacancies counts from the pair, and equals the migration barrier. Clusters aren't allowed for. A guest that prefers another sort of site has to pay that difference too. A removed host atom goes to a reservoir at either of two limits. Each is where the host meets that pure element (body-centred cubic Mo; face-centred cubic Al) or, if that comes first, where the other element's vacancies cost nothing. Each method has its own limits, which are named as in r²SCAN. These are outer bounds, which ignore antisites, the host's other compounds and any that the guest would form. A relaxation volume is by how much the defect would swell a free crystal, and directions are on the conventional cell's three axes.", "known_errors": "Against measurements, the main method's activation energies with equilibrium vacancies, taken at a pure element's chemical potential or midway between the two and not at these records' narrower limits, were 51% off on average (2.25 eV, and at worst 101% too high, for Mo in MoSi₂) for 10 cases in TiC, ZrC, NbC, NiAl, MoSi₂, TiSi₂, CoSi₂ and TiN, and 9 were too high. That misses our mark for the values. The other functionals erred alike. The cell's size and the search's limits explain a part. The rest, which wasn't tested, is probably that real samples are off stoichiometry, and diffuse by clusters of defects or along boundaries. So diffusion in a real film may be many decades faster. The barrier wasn't checked apart from the other terms. In tests, a final mesh 1.6 times as dense moved 9 barriers by 0.01 eV on average (0.4% of their size, and 0.03 eV at most), and 21 vacancies' formation energies by 0.03 eV on average (1.4% of their size, and 0.13 eV at most). Cells of twice the size moved 14 barriers by 0.09 eV on average (3.0% of their size, and 0.39 eV at most), and 12 vacancies' formation energies by 0.07 eV on average (2.3% of their size, and 0.29 eV at most). VASP in our DFT code's place moved 7 barriers by 0.01 eV on average (0.3% of their size, and 0.02 eV at most), and 4 vacancies' formation energies by 0.01 eV on average (0.3% of their size, and 0.02 eV at most). The search can miss a lower path or form. Of 53 routes that a test searched again, twice as hard and with other potentials, 4 ended with a saddle or a resting form over 0.1 eV lower, and 2 with one that much higher, by up to 23% of the barrier. Binding energies are less sure in proportion. The denser mesh moved 7 of them by 0.03 eV on average (9% of their size, and 0.06 eV at most), and the larger cells moved 10 by 0.04 eV (10%, and 0.14 eV at most).", "doubts": ["Some of these results are doubtful; see the notes after them."], "host": {"name": "Mo₃Al", "structure": "Cr₃Si type (A15)", "space_group": "Pm-3n (223)", "r²SCAN lattice constants, Å": [4.947, 4.947, 4.947], "r²SCAN bulk modulus, GPa": 235, "supercell": "128 sites, at least 13.99 Å from their images", "formation energy, eV per atom": {"r²SCAN": -0.26, "PBEsol": -0.24, "RPBE": -0.23, "optB86b-vdW": -0.23}, "r²SCAN mean Bader charges, e": {"Mo": -0.39, "Al": 1.18}, "r²SCAN chemical potentials, in eV from the pure elements'": {"Mo-rich": {"Mo": 0.0, "Al": -1.03}, "Al-rich": {"Mo": -0.34, "Al": 0.0}}}, "values": {"migration barrier, eV": {"r²SCAN": 4.02, "PBEsol": 3.93, "RPBE": 3.74, "optB86b-vdW": 3.77}, "vacancy's formation energy, eV": {"against pure Mo": {"r²SCAN": 3.36, "PBEsol": 3.35, "RPBE": 3.05, "optB86b-vdW": 3.2}, "Mo-rich": {"r²SCAN": 3.36, "PBEsol": 3.35, "RPBE": 3.05, "optB86b-vdW": 3.2}, "Al-rich": {"r²SCAN": 3.02, "PBEsol": 3.03, "RPBE": 2.74, "optB86b-vdW": 2.9}}, "activation energy with equilibrium vacancies, eV": {"Mo-rich": {"r²SCAN": 6.59, "PBEsol": 6.54, "RPBE": 6.02, "optB86b-vdW": 6.27}, "Al-rich": {"r²SCAN": 6.24, "PBEsol": 6.22, "RPBE": 5.72, "optB86b-vdW": 5.96}}, "binding energy of the lowest pair, eV": {"r²SCAN": 0.79, "PBEsol": 0.74, "RPBE": 0.77, "optB86b-vdW": 0.7}, "activation energy at a fixed concentration of vacancies, eV": {"r²SCAN": 3.23, "PBEsol": 3.19, "RPBE": 2.97, "optB86b-vdW": 3.06}, "r²SCAN binding energy of a pair 4.63 Å apart, partly with the quicker settings, eV": -0.07, "the path's highest hop that moves the guest": {"in which": "the guest moves 2.96 Å", "its top over the lowest pair, eV": {"r²SCAN": 2.84, "PBEsol": 2.75, "RPBE": 2.65, "optB86b-vdW": 2.68}}, "directions": "That barrier is for travel along [0 1 0] or any equivalent. A vacancy that goes further than 4.7 Å from the guest wasn't tried, and might open more directions at that barrier.", "migration barrier in all three dimensions (an upper bound), eV": {"r²SCAN": 4.15, "PBEsol": 4.06, "RPBE": 3.86, "optB86b-vdW": 3.9}, "agreement": "r²SCAN, PBEsol, RPBE and optB86b-vdW put the migration barrier from 3.74 to 4.02 eV, a spread of 7% of r²SCAN's value."}, "rates": {"about": "Each is log₁₀ of a rate in s⁻¹, as ν exp(−E/kT) with that functional's energy. ν is 4.4 THz, the frequency in a sine-shaped well of the limiting hop's r²SCAN height, length and mass. That leaves out the entropy and the number of equivalent hops, which can add two or more decades, and an error of 0.1 eV is 0.75 decades at 400 °C.", "one pair's passages over the highest saddle": {"100 °C": {"r²SCAN": -41.6, "PBEsol": -40.4, "RPBE": -37.9, "optB86b-vdW": -38.2}, "400 °C": {"r²SCAN": -17.4, "PBEsol": -16.8, "RPBE": -15.4, "optB86b-vdW": -15.6}, "800 °C": {"r²SCAN": -6.2, "PBEsol": -5.8, "RPBE": -4.9, "optB86b-vdW": -5.0}}}, "the lowest form, in r²SCAN": {"form": "The guest is on a site of Mo, 0.32 Å from its centre. Empty site: Mo (2.2 Å from the guest).", "guest's nearest atoms' distances, Å": {"Al": [2.74, 2.74, 2.9, 2.9], "Mo": [2.77, 3.0, 3.0, 3.0, 3.0, 3.17, 3.17, 3.17, 3.17]}, "guest's Bader charge, e": 1.44, "guest's Bader volume, Å³": 11.1, "guest's moment, μB": 0.0, "relaxation volume, Å³": 1.1, "atoms around the guest (x y z from it, Å)": "Al -0.96 0.00 2.57; Al -0.96 0.00 -2.57; Mo 2.77 0.00 0.00; Al 1.54 2.46 0.00; Al 1.54 -2.46 0.00; Mo -0.91 2.57 -1.24; Mo -0.91 2.57 1.24; Mo -0.91 -2.57 -1.24; Mo -0.91 -2.57 1.24; Mo 1.54 -1.24 -2.48; Mo 1.54 1.24 -2.48; Mo 1.54 -1.24 2.48; Mo 1.54 1.24 2.48"}, "the highest saddle, in r²SCAN": {"on a hop in which": "an atom of Mo moves 3.19 Å", "that atom's nearest atoms' distances, Å": {"Al": [2.43, 2.53], "Mo": [2.48, 2.5, 3.01], "Sc": [2.57]}, "guest's nearest atoms' distances, Å": {"Mo": [2.55, 2.57, 2.98, 3.01, 3.04, 3.06, 3.09, 3.1, 3.15], "Al": [2.75, 2.78, 2.87, 2.88]}, "guest's Bader charge, e": 1.28, "guest's Bader volume, Å³": 10.5, "guest's moment, μB": 0.0, "relaxation volume, Å³": 4.2, "atoms around the guest (x y z from it, Å)": "Mo 0.00 2.55 -0.10; Mo -0.73 -2.09 -1.30; Al 0.00 1.32 2.42; Al 2.50 -1.21 -0.09; Al -0.02 1.24 -2.59; Al -2.65 -1.13 0.04; Mo -1.23 -1.17 2.45; Mo 1.26 -1.16 2.48; Mo 2.50 1.29 1.15; Mo -2.50 1.33 1.17; Mo 2.47 1.28 -1.34; Mo -2.49 1.28 -1.32; Mo 1.20 -1.24 -2.63"}, "path": {"about": "Energies here are r²SCAN's with the quicker settings, over form A, which is the lowest with the final ones. These hops can be repeated without end, and each round advances the guest by 2.47 Å along [0 1 0] on average.", "forms": {"A": {"energy, eV": 0.0, "form": "The guest is on a site of Mo, 0.32 Å from its centre. Empty site: Mo (2.2 Å from the guest)."}, "B": {"energy, eV": 0.86, "form": "The guest is on a site of Mo, 0.04 Å from its centre. Empty site: Mo (3.0 Å from the guest)."}}, "hops": [{"from": "A", "to": "B", "in which": "an atom of Mo moves 3.19 Å", "top, eV": 3.98}, {"from": "B", "to": "B", "in which": "the guest moves 2.96 Å", "top, eV": 2.8}, {"from": "B", "to": "A", "in which": "an atom of Mo moves 3.19 Å", "top, eV": 3.98}]}, "notes_on_the_results": {"doubts": ["A host atom's hop limits the path, and atoms can take wrong sites well under its top. Cycles with two host atoms on wrong sites weren't tried, so the barrier is an upper bound."]}, "run_times": ["r²SCAN relaxation of the perfect supercell, in our DFT code (128 atoms): 73 s on 16 vCPUs (AMD EPYC).", "r²SCAN single points at the full cutoff, on the fine mesh with a search for lower electronic states, and on the coarse mesh, in our DFT code, 7 runs (127 to 128 atoms): 38 to 68 s each on one H100.", "single points in PBEsol, RPBE, optB86b-vdW, in our DFT code, 4 runs (127 to 128 atoms): 11 to 37 s each on one H100.", "relaxations of a reference crystal or molecule in each functional, in our DFT code, 8 runs (1 to 8 atoms): 5 to 21 s each on 8 vCPUs (AMD EPYC).", "a search for forms and paths with the learned potential PET-MAD-S 1.6, which only proposes structures (127 atoms): 1,390 s on 8 vCPUs (AMD EPYC).", "a stretch of the search for the lowest path, which is many r²SCAN relaxations and elastic bands, in our DFT code (127 atoms): 214 s on one H100.", "a search for single sites' forms with the learned potential PET-MAD-S 1.6, which only proposes structures, 2 runs (127 to 128 atoms): 84 to 300 s each on 4 vCPUs (AMD EPYC).", "r²SCAN relaxations of one site, in our DFT code, 2 runs (127 to 128 atoms): 161 to 239 s each on 8 vCPUs (AMD EPYC, AMD EPYC 9755)."]}